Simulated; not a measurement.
{"formula": "Zr2CSb", "space_group": "R-3m", "property": "Bader charges", "method": {"name": "r²SCAN, with Bader's analysis of the density", "program": "our DFT code", "known_error": "In our tests on over 100 crystals, our DFT code's and VASP's mean charges of an element differed by 0.01 e in the median, and by about 0.3 e at most, in perchlorates, where our DFT code's match a calculation with all the electrons."}, "notes": ["A Bader charge is not an oxidation state: in a salt it's usually smaller, and in an alloy it also counts how the atoms share the space.", "Our own script averages the atoms' charges, and gives any maximum of the density on a bond between two like atoms of a non-metal or metalloid to those atoms.", "Electrons between the atoms, as in an electride, count as an atom's unless the density has a maximum there.", "The values leave out spin–orbit coupling."], "values": {"mean_charges_e": {"Zr": 1.65, "C": -2.23, "Sb": -1.08}, "mean_basin_volumes_Å3": {"Zr": 14.0, "C": 15.6, "Sb": 29.6}}, "structure": {"cell": {"a": 3.472, "c": 21.004}, "sites": [["Zr", "6c", 0, 0, 0.2764], ["C", "3a", 0, 0, 0], ["Sb", "3b", 0, 0, 0.5]], "relaxed_in": "r²SCAN", "starting_structure": "a calculated one from the Alexandria database"}, "ground_state": {"method": "r²SCAN", "program": "our DFT code", "energy_above_hull_meV_per_atom": 84, "magnetic_order": "none"}, "notes_on_the_results": {"notes": ["The remaining notes are on the crystal's structure and ground state.", "Another structure of this formula, one from Alexandria in space group P6_3/mmc, lies 70 meV per atom below the crystal."]}, "run_times": {"this_property": ["Our DFT code, r²SCAN single point with Bader charges (4 atoms, 3,200 k-points): 15 s on 4 vCPUs (Intel Xeon)."]}}